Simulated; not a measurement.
{"formula": "ScZrZn", "space_group": "Cmcm", "property": "orbital make-up of the electronic states", "method": {"name": "r²SCAN, with Löwdin's projections of the states", "program": "our DFT code", "known_error": "In our tests on 61 crystals, our DFT code and VASP agreed within 0.05 eV on a centre and 1 point on a share nine times in ten, but another choice of orbitals often changes a share by 10 to 60% of itself, and typically moves a centre by 0.1 eV, or by 0.3 for an early metal's d and 0.7 for a metal's p."}, "notes": ["Our DFT code projects the states on free atoms' orbitals, made orthogonal by Löwdin's method, and our own script averages over energy, so counts and shares are approximate.", "A shell's centre is the mean energy of the middle 80% of its filled states, over all its element's atoms, and its marks are the means around their 10% and 90% points. Its count includes its share of the bonds, so a formally empty shell has one too.", "In our tests against measurement (in arXiv:1505.05245 and arXiv:2007.11150), r²SCAN put the d states of Zn and Cd 1.6 to 3.2 eV too high.", "Energies are from the Fermi level, and states are counted down to −17 eV. A shell may have gaps between its marks, so its centre is a mean and needn't be a level. Weight in a distant band can pull a mark far out, and the centre too.", "Densities of states are of both spins, and are converged to about 5%, except beside narrow peaks and in dips. Those at the Fermi level are averaged over about 0.1 eV, so beside a steep edge they take in its tail.", "The rest of the states lies in shells that aren't named, such as most elements' outer s, or in no orbital, as between the atoms. Most metals' empty p shells aren't projected on, so their neighbours' counts and shares take in part of that weight.", "The d shell of Sc is wide enough to take in part of the neighbours' states, so its weight in the filled states and at the Fermi level can be too high."], "values": {"filled_shells": {"Sc 3d": {"electrons_per_atom": 1.9, "centre_eV": -1.38, "lower_mark_eV": -4.1, "upper_mark_eV": -0.3}, "Zr 4d": {"electrons_per_atom": 3.3, "centre_eV": -1.34, "lower_mark_eV": -2.5, "upper_mark_eV": -0.4}, "Zn 3d": {"electrons_per_atom": 9.9, "centre_eV": -7.24, "lower_mark_eV": -7.6, "upper_mark_eV": -6.9}}, "states_at_the_fermi_level_per_eV_per_atom": 0.7, "mean_states_per_eV_per_atom_in_ranges_from_the_fermi_level": {"−1.5 to 0 eV": 0.9, "−0.3 to 0 eV": 0.63, "0 to 0.3 eV": 0.82, "0 to 1.5 eV": 1.03}, "shares_at_the_fermi_level_percent": {"Zr 4d": 40, "Sc 3d": 39, "Zn 3d": 1, "the rest": 21}, "states_at_the_fermi_level_per_eV_per_atom_of_its_element": {"Sc 3d": 0.81, "Zr 4d": 0.83, "Zn 3d": 0.012}}, "structure": {"cell": {"a": 3.237, "b": 17.255, "c": 4.387}, "sites": [["Sc", "4c", 0, 0.1024, 0.25], ["Zr", "4c", 0, 0.289, 0.25], ["Zn", "4c", 0, 0.459, 0.25]], "relaxed_in": "r²SCAN", "starting_structure": "a calculated one from the Alexandria database"}, "ground_state": {"method": "r²SCAN", "program": "our DFT code", "energy_above_hull_meV_per_atom": 70, "magnetic_order": "none"}, "notes_on_the_results": {"notes": ["Within 1.5 eV of the Fermi level the density of states, per eV and atom and averaged over about 0.1 eV, is highest (1.45) at +0.60 eV. Within 1.5 eV of the Fermi level it is lowest (0.62) at −0.10 eV."]}, "run_times": {"this_property": ["Our DFT code, r²SCAN single point with density of states (6 atoms, 968 k-points, 6,615-point k-mesh for the density of states): 38 s on 16 vCPUs (Intel Xeon)."]}}